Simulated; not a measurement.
{"formula": "ScZr2Fe", "space_group": "Pnma", "property": "a calculation that gave no result", "of": {"calculation": "magnetocrystalline anisotropy", "settings": {"functional": "r2SCAN", "self-consistent": false}}, "method": {"name": "magnetocrystalline anisotropy, for the crystal as relaxed in r²SCAN", "program": "dft"}, "notes": ["The remaining notes are on the crystal's structure and ground state.", "r²SCAN puts the magnetic metals Cr, Fe and Co too low in energy beside many of their compounds, so one that has been made can seem unstable, most of all where that element is among its competing phases.", "r²SCAN can give a metal moments that are too large, or that the real one lacks, and can choose the wrong order."], "structure": {"cell": {"a": 6.359, "b": 8.871, "c": 5.797}, "sites": [["Sc", "4c", 0.0329, 0.25, 0.1323], ["Zr", "8d", 0.1772, 0.0617, 0.6768], ["Fe", "4c", 0.391, 0.25, 0.9345]], "relaxed_in": "r²SCAN", "starting_structure": "a calculated one from the Alexandria database"}, "ground_state": {"method": "r²SCAN", "program": "dft", "energy_above_hull_meV_per_atom": 144, "magnetic_order": "antiferromagnetic"}, "notes_on_the_results": {"notes": ["The anisotropy is not settled, since the spins' response to spin–orbit coupling comes out unstable. An unstable response may be the method's fault, or the calculated collinear order may be no minimum."]}, "run_times": {"this_calculation": ["r²SCAN single point with force-theorem magnetic anisotropy, stopped by an error, 3 runs (16 atoms, 180 k-points, spin-polarised): 5.7 to 9.4 min each on 16 vCPUs (Intel Xeon), summing to 22 min."]}}